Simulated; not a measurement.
{"formula": "Sc4ZrNi", "space_group": "P4/mmm", "property": "electric field gradients and quadrupole couplings", "method": {"name": "r²SCAN", "program": "our DFT code", "known_error": "In our tests on 74 crystals, 83 quadrupole couplings of various elements lay typically 10% from the measured ones, and within 25% four times in five, though small ones can be far off."}, "notes": ["The gradients are for atoms at rest. Vzz is the tensor's principal value of largest size. A coupling is the size of eQVzz/h, for the isotope's tabulated quadrupole moment Q (Stone, IAEA, INDC(NDS)-0833, 2021). A site's number counts its element's sites in the structure's order.", "The gradient at Ni is less sure than the known error says. In our repeats of gradients over 0.3 × 10²¹ V/m² that passed our other checks, our DFT code's and VASP's sizes differed by over a quarter at 17 of 48 sites of Ni and 12 of 44 of Ir, against 4% of all others."], "caution": "Some of these results are doubtful; see the notes after them.", "values": {"sites": {"Sc1": {"Vzz_1e21_V_per_m2": -0.76, "asymmetry": 0.0, "Vzz_axis": "along c", "isotope": "45Sc", "quadrupole_coupling_size_MHz": 4.02, "highest_NQR_line_MHz": 0.862}, "Sc2": {"Vzz_1e21_V_per_m2": -1.42, "asymmetry": 0.0, "Vzz_axis": "along c", "isotope": "45Sc", "quadrupole_coupling_size_MHz": 7.54, "highest_NQR_line_MHz": 1.62}, "Zr": {"Vzz_1e21_V_per_m2": 0.61, "asymmetry": 0.0, "isotope": "91Zr", "quadrupole_coupling_size_MHz": 2.61, "highest_NQR_line_MHz": 0.784}, "Ni": {"Vzz_1e21_V_per_m2": 1.27, "asymmetry": 0.0, "isotope": "61Ni", "quadrupole_coupling_size_MHz": 4.99, "highest_NQR_line_MHz": 2.5}}}, "structure": {"cell": {"a": 3.169, "c": 12.979}, "sites": [["Sc", "2g", 0, 0, 0.3826], ["Sc", "2h", 0.5, 0.5, 0.1767], ["Zr", "1a", 0, 0, 0], ["Ni", "1d", 0.5, 0.5, 0.5]], "relaxed_in": "r²SCAN", "starting_structure": "a calculated one from the Alexandria database"}, "ground_state": {"method": "r²SCAN", "program": "our DFT code", "energy_above_hull_meV_per_atom": 70, "magnetic_order": "none"}, "notes_on_the_results": {"notes": ["At Zr and Ni, a coarser mesh of k-points may change the gradient by up to a quarter, or by 0.04 × 10²¹ V/m² where it is small."]}, "run_times": {"this_property": ["Our DFT code, r²SCAN single point with electric field gradients (6 atoms, 3,240 k-points): 9 s on 16 vCPUs (AMD EPYC).", "Our DFT code, r²SCAN single point with electric field gradients (6 atoms, 1,452 k-points): 24 s on 4 vCPUs (AMD EPYC).", "Together these used 4.0 vCPU-minutes."]}}